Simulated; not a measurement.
{"formula": "Fe2Pt8Ga", "space_group": "C2/m", "property": "orbital make-up of the electronic states", "method": {"name": "r²SCAN, with Löwdin's projections of the states", "program": "our DFT code", "known_error": "In our tests on 61 crystals, our DFT code and VASP agreed within 0.05 eV on a centre and 1 point on a share nine times in ten, but another choice of orbitals often changes a share by 10 to 60% of itself, and typically moves a centre by 0.1 eV, or by 0.3 for an early metal's d and 0.7 for a metal's p."}, "notes": ["Our DFT code projects the states on free atoms' orbitals, made orthogonal by Löwdin's method, and our own script averages over energy, so counts and shares are approximate.", "A shell's centre is the mean energy of the middle 80% of its filled states, over all its element's atoms, and its marks are the means around their 10% and 90% points. Its count includes its share of the bonds, so a formally empty shell has one too.", "Energies are from the Fermi level, and states are counted down to −12 eV, or −17 for Ga 4s and Ga 4p. A shell may have gaps between its marks, so its centre is a mean and needn't be a level. Weight in a distant band can pull a mark far out, and the centre too.", "Densities of states are of both spins, and are converged to about 5%, except beside narrow peaks and in dips. Those at the Fermi level are averaged over about 0.1 eV, so beside a steep edge they take in its tail.", "The rest of the states lies in shells that aren't named, such as most elements' outer s, or in no orbital, as between the atoms. Most metals' empty p shells aren't projected on, so their neighbours' counts and shares take in part of that weight.", "These states are calculated without spin–orbit coupling, which would split Pt 5d.", "The remaining notes are on the crystal's structure and ground state.", "r²SCAN puts the magnetic metals Cr, Fe and Co too low in energy beside many of their compounds, so one that has been made can seem unstable, most of all where that element is among its competing phases.", "r²SCAN can give a metal moments that are too large, or that the real one lacks, and can choose the wrong order."], "structure": {"cell": {"a": 13.838, "b": 3.969, "c": 6.134, "beta": 105.09}, "sites": [["Fe", "4i", 0.2764, 0, 0.352], ["Pt", "4i", 0.0978, 0, 0.4596], ["Pt", "4i", 0.1787, 0, 0.923], ["Pt", "4i", 0.3524, 0, 0.7922], ["Pt", "4i", 0.455, 0, 0.2676], ["Ga", "2a", 0, 0, 0]], "relaxed_in": "r²SCAN", "starting_structure": "a calculated one from the Alexandria database"}, "values": {"filled_shells": {"Fe 3d": {"electrons_per_atom": 6.4, "centre_eV": -3.91, "lower_mark_eV": -6.0, "upper_mark_eV": -1.2}, "Pt 5d": {"electrons_per_atom": 9.0, "centre_eV": -3.53, "lower_mark_eV": -6.1, "upper_mark_eV": -1.0}, "Ga 4s": {"electrons_per_atom": 1.2, "centre_eV": -7.55, "lower_mark_eV": -9.9, "upper_mark_eV": -2.0}, "Ga 4p": {"electrons_per_atom": 2.3, "centre_eV": -4.75, "lower_mark_eV": -7.8, "upper_mark_eV": -1.2}}, "states_at_the_fermi_level_per_eV_per_atom": 0.65, "mean_states_per_eV_per_atom_in_ranges_from_the_fermi_level": {"−1.5 to 0 eV": 0.91, "−0.3 to 0 eV": 0.72, "0 to 0.3 eV": 0.56, "0 to 1.5 eV": 0.72}, "shares_at_the_fermi_level_percent": {"Pt 5d": 65, "Fe 3d": 20, "Ga 4p": 3, "Ga 4s": 1, "the rest": 11}, "states_at_the_fermi_level_per_eV_per_atom_of_its_element": {"Fe 3d": 0.72, "Pt 5d": 0.58, "Ga 4s": 0.051, "Ga 4p": 0.22}}, "ground_state": {"method": "r²SCAN", "program": "our DFT code", "energy_above_hull_meV_per_atom": 70, "magnetic_order": "ferromagnetic"}, "notes_on_the_results": {"notes": ["Within 1.5 eV of the Fermi level the density of states, per eV and atom and averaged over about 0.1 eV, is highest (1.21) at the lower end of that range. Within 1.5 eV of the Fermi level it is lowest (0.50) at the upper end of that range."]}, "run_times": {"this_property": ["Our DFT code, r²SCAN single point with density of states (11 atoms, 486 k-points, 3,179-point k-mesh for the density of states, spin-polarised): 2.3 min on 16 vCPUs (AMD EPYC)."]}}